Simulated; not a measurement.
{"formula": "Cs2SnS3", "space_group": "C2/m", "property": "Mössbauer parameters", "of": {"nucleus": "119Sn"}, "method": {"name": "r²SCAN+rVV10", "program": "dft", "known_error": "In our tests its isomer shifts missed 27 measured ones by 0.12 mm/s on average, and its splittings were typically a quarter off, and too large for tin(II)."}, "notes": ["The parameters are for atoms at rest. Velocities are for the γ ray of 23.87 keV. The splitting has the sign of eQVzz, for the excited level's tabulated quadrupole moment Q of −132 mb (Stone, IAEA, INDC(NDS)-0833, 2021).", "The isomer shift is against CaSnO₃ or SnO₂, from the density at the nucleus by a straight line that is fitted to the measured shifts of 27 sites. How well it ranks similar crystals hasn't been tested.", "Spin–orbit coupling is left out, which can move the gradients at and beside Sn. In our tests it moved some heavy elements' by next to nothing, and Bi's in Bi₂Se₃ by over half.", "Where the asymmetry is near 1, the signs and Vzz's axis say little.", "The remaining notes are on the crystal's structure and ground state.", "The gap in r²SCAN+rVV10 is typically 20 to 30% too narrow, by our tests."], "structure": {"cell": {"a": 14.171, "b": 7.244, "c": 10.157, "beta": 124.76}, "sites": [["Cs", "4i", 0.0808, 0, 0.3609], ["Cs", "4i", 0.307, 0, 0.1848], ["Sn", "4i", 0.3787, 0, 0.811], ["S", "4g", 0, 0.25, 0], ["S", "4i", 0.1995, 0, 0.7726], ["S", "4i", 0.3862, 0, 0.5869]], "relaxed_in": "r²SCAN+rVV10", "starting_structure": "a guess, made by putting other elements into another crystal's structure, and relaxing or resizing it with learned potentials"}, "values": {"sites": {"Sn": {"isomer_shift_mm_per_s": 1.3, "quadrupole_splitting_mm_per_s": 1.36, "Vzz_1e21_V_per_m2": -14.6, "asymmetry": 0.89, "Vzz_axis": "at 29° to its shortest bond (to S)"}}}, "ground_state": {"method": "r²SCAN+rVV10", "program": "dft", "energy_above_hull_meV_per_atom": 0, "magnetic_order": "none"}, "notes_on_the_results": {"notes": ["By Löwdin's projections, Sn's valence shell holds 1.14 s and 2.00 p electrons, of which the p orbital along the axis of Vzz holds 0.70 electrons, and the two across it 0.65 each on average. These counts move charge from anions to cations, so they compare only between sites with like neighbours, and to about 0.03 electron. In our tests an imbalance of under 0.2 electron followed the gradient poorly. In a few test crystals an s electron was worth about +3.6 mm/s of shift, and a p electron −0.4.", "The remaining notes are on the crystal's structure and ground state.", "The crystal's relaxation began in space group P-1 with 12 atoms in the primitive cell, and ended within 0.03 Å of the higher symmetry of space group C2/m."]}, "run_times": {"this_property": ["r²SCAN+rVV10 single point with electric field gradients (12 atoms, 100 k-points): 24 s on 16 vCPUs (Intel Xeon).", "r²SCAN+rVV10 single point (12 atoms, 100 k-points): 14 s on 16 vCPUs (Intel Xeon).", "Together these used 10 vCPU-minutes."]}}